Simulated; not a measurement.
{"material": "amorphous SiO₂/largely crystalline HfO₂ with an oxide layer of 75% Lu and 25% Sn", "family": "dipole layers between amorphous silica and largely crystalline hafnia", "design": {"dopant": "Sn", "codopant": "Lu", "share": 75}, "added_cations_1e14_per_cm2": {"Lu": 5.44, "Sn": 1.81}, "method": "Learned potentials made this structure. NEP89 quenched the two films, and PET-MAD relaxed them, and then, with every mass set to 25 u, melted the middle of the stack at 5000 K, held it at 3200 K for 4.5 ps, cooled it to 1400 K in 9 ps and then to 100 K, and relaxed it. r²SCAN at 500 eV (PAW, Γ point, dipole correction) then relaxed it for up to 12 steps, towards 0.12 eV/Å. Atoms tagged 0 stayed where the potentials put them, and those tagged 2 moved as one body. The undoped stacks' and crystalline oxides' values were calculated beforehand in the DFT code, with the same PAW files. A threshold shift is the vacuum step of a blank, which is the same stack with a layer of HfO₂, less this stack's.", "check_against_measurements": "This method missed its check: for six elements, differences between mean shifts were 0.32 V off, where 0.25 was allowed and predicting no change gives 0.44. That supports a large change's direction, and not its size. The other quantities are unchecked. No measured shift was compared for Lu. No measured shift was compared for Sn.", "limits": "There is no silicon channel, gate metal or fixed charge, and the layer was put at the interface by hand. The potentials have no explicit long-range electrostatics. PET-MAD's energies favour large dipoles more than r²SCAN's do, so it probably exaggerates differences between layers. The slab's free faces can set its gap. The melt's height is fixed by an assumed volume for each oxide, which the added thickness mostly repeats.", "note": "This is one small glass. Its step scatters from glass to glass by 0.6 to 1.2 V, depending on the layer, so only the mean of many is a prediction. A state's shares are as the DFT code divides it among the atoms, and another division would give other shares.", "zero_of_the_shifts": "The blank only adds HfO₂ to HfO₂, which should shift nothing, yet its vacuum step lies 0.26 ± 0.05 V from that of the stack with no layer, for an unknown cause. So the zero of these shifts is unsure by about that much, and those from the blank were mostly more negative than the measured ones.", "threshold_shift_of_all_cells_V": {"mean": -0.332, "standard_error": 0.072, "cells": 120, "mean_from_the_stack_with_no_layer": -0.061}, "r2SCAN": {"vacuum_step_hafnia_less_silica_eV": -2.72, "slab_gap_eV": 2.352, "highest_filled_state_shares": {"O": 0.83, "Si": 0.02, "Hf": 0.0, "Sn": 0.0, "Lu": 0.14}, "lowest_empty_state_shares": {"O": 0.55, "Si": 0.0, "Hf": 0.09, "Sn": 0.33, "Lu": 0.03}, "threshold_shift_V": 0.335, "largest_force_left_eV_per_angstrom": 1.794, "dopants": {"Lu": {"effective_coordination_number": 5.47, "oxygen_bond_angstrom": 2.216, "share_of_its_oxygens_on_Si": 0.33, "share_of_its_oxygens_on_Hf": 0.63}, "Sn": {"effective_coordination_number": 4.09, "oxygen_bond_angstrom": 2.009, "share_of_its_oxygens_on_Si": 0.14, "share_of_its_oxygens_on_Hf": 0.71}}, "Si_O_Si_bridges": 43, "oxygens_on_one_Si": 10, "O_O_bonds": 0}, "structure_from_the_learned_potentials": {"cell_angstrom": [10.5, 10.5, 29.0], "elements": "O Si Si Si O O O Si O O O Si Si O Si O Si Si Si O Si O O Si O O O Si Si O O O O O Si O O Si O O Si O O O O Si O O Si O O O O Si O Si O O O Si Si O O Si O O O O O O O O Hf O O Hf O O O O Hf O O Hf Hf O Hf O O O Hf O Hf O O O O O Hf O Hf O O O Hf O O Hf O O Hf Hf O O Hf O O O O Hf Hf O O O O Hf O Hf O O Hf O O O Hf O O O Hf O Hf O O Hf O Sn O Sn O O O O Lu Lu O O O O Lu Lu O Lu Lu O O", "tags": "111000111110010001101110010110011100010110000011001010110000011100100001212122111212211222111112212121112212111121222211221111222212112222221121111111111111111111111", "positions_angstrom": [[3.794, 7.62, 14.552], [4.311, 3.424, 11.424], [6.351, 7.456, 9.109], [1.159, 3.825, 5.886], [6.919, 7.622, 5.902], [6.469, 1.469, 6.123], [9.935, 4.265, 9.852], [8.761, 3.586, 10.767], [7.122, 10.397, 14.431], [7.837, 0.514, 11.123], [6.632, 8.507, 12.553], [8.874, 3.632, 6.211], [10.361, 4.846, 8.387], [2.887, 3.607, 12.192], [3.841, 4.795, 5.69], [1.033, 4.197, 7.473], [7.846, 0.888, 6.8], [7.18, 1.216, 9.789], [4.669, 10.0, 9.822], [4.77, 3.497, 5.291], [6.648, 4.582, 12.739], [10.086, 0.902, 10.022], [2.012, 9.459, 15.653], [8.081, 8.376, 6.785], [1.217, 0.791, 8.123], [7.961, 4.563, 11.767], [1.856, 8.238, 7.303], [2.943, 8.957, 14.429], [0.604, 10.402, 9.32], [8.982, 2.022, 6.505], [10.392, 9.069, 8.755], [5.308, 4.618, 11.859], [5.43, 8.594, 9.754], [4.979, 2.077, 12.006], [2.26, 1.358, 7.02], [3.602, 4.779, 7.289], [3.718, 9.927, 8.513], [9.4, 0.977, 11.483], [2.317, 4.683, 5.097], [7.617, 2.787, 9.896], [2.282, 2.514, 13.233], [7.567, 8.204, 8.345], [1.594, 2.268, 5.871], [10.159, 4.002, 5.26], [4.715, 6.122, 5.368], [6.066, 3.047, 6.174], [6.764, 6.144, 13.238], [5.624, 0.801, 9.701], [0.318, 7.854, 7.779], [0.245, 6.421, 8.553], [1.573, 9.843, 10.473], [8.157, 9.908, 6.244], [0.91, 3.162, 13.803], [4.162, 3.597, 8.231], [9.442, 2.552, 11.812], [7.298, 7.123, 11.953], [7.372, 3.883, 5.65], [3.384, 2.216, 7.832], [7.768, 0.681, 8.386], [3.17, 9.232, 7.137], [5.41, 7.195, 6.378], [4.06, 3.712, 9.825], [6.849, 6.663, 10.433], [2.407, 10.197, 11.801], [5.585, 6.609, 7.893], [2.811, 0.039, 6.244], [9.942, 0.049, 12.633], [9.612, 7.793, 6.658], [8.996, 4.578, 7.534], [4.389, 8.449, 6.446], [5.712, 3.369, 7.746], [8.859, 7.408, 12.102], [4.227, 0.054, 23.474], [4.774, 7.12, 18.14], [5.699, 0.055, 22.089], [3.198, 0.052, 19.743], [2.934, 8.811, 23.846], [8.219, 7.053, 21.895], [4.457, 0.055, 17.981], [7.102, 8.878, 20.212], [0.551, 1.85, 18.426], [8.223, 3.554, 21.896], [4.381, 8.938, 19.965], [4.227, 3.554, 23.477], [6.811, 5.307, 22.38], [9.646, 10.225, 17.898], [0.634, 8.815, 18.491], [5.694, 7.055, 22.087], [0.128, 1.804, 23.897], [0.128, 8.805, 23.899], [5.818, 1.699, 18.336], [9.619, 5.287, 19.912], [8.434, 3.508, 19.709], [7.081, 1.78, 20.179], [1.803, 8.947, 20.18], [2.974, 0.055, 21.888], [5.375, 8.803, 23.902], [8.435, 1.648, 16.125], [9.479, 3.554, 23.477], [5.518, 2.072, 16.381], [1.561, 5.308, 22.375], [1.835, 3.473, 18.348], [9.79, 3.55, 18.102], [9.776, 6.948, 17.887], [1.564, 1.806, 22.374], [0.443, 7.057, 22.084], [6.33, 8.958, 16.5], [6.814, 1.804, 22.382], [4.398, 4.884, 19.29], [1.789, 1.741, 20.226], [8.476, 10.488, 19.77], [8.573, 7.024, 19.842], [5.699, 3.555, 22.09], [7.081, 5.352, 20.161], [1.563, 8.807, 22.372], [0.448, 0.056, 22.083], [0.126, 5.306, 23.9], [5.372, 5.306, 23.903], [8.733, 8.3, 15.363], [3.083, 3.537, 19.867], [9.477, 7.055, 23.476], [8.225, 0.048, 21.896], [1.717, 7.118, 18.314], [0.991, 1.914, 16.412], [7.119, 0.119, 18.211], [7.989, 10.242, 16.276], [2.972, 3.557, 21.893], [9.482, 0.052, 23.476], [8.185, 5.307, 23.85], [8.188, 1.807, 23.851], [6.057, 5.567, 18.351], [2.932, 5.31, 23.846], [4.323, 1.931, 19.66], [6.911, 3.547, 18.228], [6.812, 8.805, 22.38], [2.967, 7.064, 21.89], [0.446, 3.557, 22.084], [2.935, 1.807, 23.845], [4.224, 7.056, 23.475], [5.376, 1.804, 23.902], [0.684, 5.299, 18.435], [9.574, 1.72, 19.85], [8.185, 8.804, 23.853], [5.791, 8.824, 18.462], [1.791, 0.088, 18.203], [0.334, 3.627, 15.585], [1.02, 5.199, 16.477], [8.616, 6.529, 16.278], [9.702, 8.73, 19.953], [1.877, 5.264, 20.234], [2.036, 1.165, 12.352], [9.087, 4.693, 15.435], [2.954, 0.733, 16.202], [8.657, 9.11, 13.259], [2.2, 9.12, 12.988], [7.307, 7.229, 18.318], [6.833, 5.582, 16.422], [4.234, 10.115, 14.523], [5.397, 1.459, 13.94], [7.321, 3.4, 15.928], [3.29, 2.114, 14.474], [3.28, 7.038, 19.725], [5.702, 8.436, 14.51], [3.936, 10.085, 11.255], [6.606, 3.443, 13.906]]}, "structure_after_r2SCAN": {"cell_angstrom": [10.5, 10.5, 29.0], "elements": "O Si Si Si O O O Si O O O Si Si O Si O Si Si Si O Si O O Si O O O Si Si O O O O O Si O O Si O O Si O O O O Si O O Si O O O O Si O Si O O O Si Si O O Si O O O O O O O O Hf O O Hf O O O O Hf O O Hf Hf O Hf O O O Hf O Hf O O O O O Hf O Hf O O O Hf O O Hf O O Hf Hf O O Hf O O O O Hf Hf O O O O Hf O Hf O O Hf O O O Hf O O O Hf O Hf O O Hf O Sn O Sn O O O O Lu Lu O O O O Lu Lu O Lu Lu O O", "tags": "111000111110010001101110010110011100010110000011001010110000011100100001212122111212211222111112212121112212111121222211221111222212112222221121111111111111111111111", "positions_angstrom": [[3.807, 7.763, 14.61], [4.298, 3.594, 11.365], [6.33, 7.481, 9.086], [1.159, 3.825, 5.886], [6.919, 7.622, 5.902], [6.469, 1.469, 6.123], [9.954, 4.262, 9.847], [8.749, 3.629, 10.737], [7.128, 10.592, 14.229], [7.923, 0.523, 11.144], [6.54, 8.578, 12.46], [8.874, 3.632, 6.211], [10.361, 4.846, 8.387], [2.864, 3.782, 12.096], [3.841, 4.795, 5.69], [1.033, 4.197, 7.473], [7.846, 0.888, 6.8], [7.207, 1.199, 9.803], [4.666, 10.016, 9.815], [4.77, 3.497, 5.291], [6.627, 4.707, 12.621], [10.12, 0.979, 9.996], [2.042, 9.594, 15.75], [8.081, 8.376, 6.785], [1.217, 0.791, 8.123], [7.928, 4.649, 11.663], [1.856, 8.238, 7.303], [2.961, 9.106, 14.483], [0.592, 10.413, 9.309], [8.982, 2.022, 6.505], [10.392, 9.069, 8.755], [5.25, 4.814, 11.802], [5.418, 8.611, 9.76], [4.963, 2.239, 11.905], [2.26, 1.358, 7.02], [3.602, 4.779, 7.289], [3.718, 9.927, 8.513], [9.471, 1.095, 11.465], [2.317, 4.683, 5.097], [7.623, 2.777, 9.9], [2.27, 2.678, 13.111], [7.567, 8.204, 8.345], [1.594, 2.268, 5.871], [10.159, 4.002, 5.26], [4.715, 6.122, 5.368], [6.066, 3.047, 6.174], [6.77, 6.233, 13.193], [5.65, 0.799, 9.739], [0.318, 7.854, 7.779], [0.245, 6.421, 8.553], [1.544, 9.886, 10.5], [8.157, 9.908, 6.244], [0.905, 3.361, 13.64], [4.162, 3.597, 8.231], [9.439, 2.646, 11.827], [7.262, 7.2, 11.894], [7.372, 3.883, 5.65], [3.384, 2.216, 7.832], [7.768, 0.681, 8.386], [3.17, 9.232, 7.137], [5.41, 7.195, 6.378], [4.036, 3.815, 9.789], [6.824, 6.684, 10.403], [2.395, 10.304, 11.791], [5.585, 6.609, 7.893], [2.811, 0.039, 6.244], [10.057, 0.194, 12.621], [9.612, 7.793, 6.658], [8.996, 4.578, 7.534], [4.389, 8.449, 6.446], [5.712, 3.369, 7.746], [8.82, 7.531, 12.006], [4.319, 0.454, 23.221], [4.844, 7.511, 17.876], [5.792, 0.455, 21.836], [3.266, 0.412, 19.517], [3.027, 9.212, 23.593], [8.312, 7.454, 21.642], [4.523, 0.371, 17.784], [7.187, 9.306, 19.994], [0.632, 2.281, 18.225], [8.315, 3.954, 21.643], [4.451, 9.306, 19.783], [4.32, 3.955, 23.224], [6.904, 5.708, 22.127], [9.719, 10.517, 17.576], [0.752, 9.206, 18.096], [5.787, 7.456, 21.834], [0.22, 2.204, 23.644], [0.22, 9.206, 23.646], [5.882, 2.036, 18.122], [9.728, 5.654, 19.699], [8.447, 3.872, 19.467], [7.129, 2.193, 19.956], [1.881, 9.314, 19.853], [3.066, 0.456, 21.635], [5.467, 9.204, 23.649], [8.52, 2.004, 15.853], [9.571, 3.954, 23.224], [5.538, 2.322, 16.169], [1.653, 5.709, 22.122], [1.88, 3.942, 18.048], [9.805, 3.929, 17.862], [9.807, 7.318, 17.687], [1.657, 2.207, 22.12], [0.536, 7.458, 21.831], [6.477, 9.27, 16.35], [6.907, 2.205, 22.129], [4.473, 5.319, 19.121], [1.846, 2.193, 19.984], [8.588, 10.826, 19.514], [8.711, 7.421, 19.578], [5.791, 3.956, 21.837], [7.188, 5.684, 19.912], [1.656, 9.207, 22.119], [0.54, 0.457, 21.83], [0.218, 5.706, 23.646], [5.465, 5.706, 23.65], [8.872, 8.526, 15.13], [3.145, 3.966, 19.599], [9.569, 7.456, 23.223], [8.318, 0.449, 21.643], [1.783, 7.428, 17.99], [1.008, 2.269, 16.219], [7.214, 0.499, 17.982], [8.083, 10.564, 16.044], [3.064, 3.957, 21.64], [9.574, 0.453, 23.223], [8.278, 5.708, 23.597], [8.28, 2.207, 23.598], [6.135, 5.947, 18.113], [3.024, 5.711, 23.593], [4.337, 2.328, 19.365], [6.912, 3.88, 17.992], [6.905, 9.206, 22.127], [3.06, 7.465, 21.637], [0.539, 3.958, 21.831], [3.028, 2.208, 23.592], [4.316, 7.457, 23.222], [5.468, 2.205, 23.649], [0.672, 5.702, 18.198], [9.631, 2.077, 19.585], [8.278, 9.205, 23.6], [5.865, 9.194, 18.285], [1.854, 0.542, 17.992], [0.071, 3.802, 15.319], [0.6, 5.571, 16.12], [8.887, 6.711, 15.934], [9.808, 9.125, 19.688], [1.917, 5.664, 19.99], [2.056, 1.312, 12.255], [8.972, 4.87, 15.008], [3.028, 1.04, 16.054], [8.589, 9.306, 13.043], [2.218, 9.309, 13.054], [7.328, 7.593, 18.21], [7.05, 5.902, 16.278], [4.23, 10.267, 14.555], [5.428, 1.578, 13.793], [7.301, 3.72, 15.717], [3.311, 2.306, 14.327], [3.326, 7.414, 19.438], [5.74, 8.536, 14.463], [3.918, 10.153, 11.247], [6.525, 3.549, 13.754]]}, "run_times": ["melt and quench of 2 cells with the learned potential PET-MAD, 64 runs (165 atoms): 3,863 to 7,156 s each on 4 vCPUs (AMD EPYC).", "r²SCAN relaxation, 128 runs (165 atoms): 141 to 1,082 s each on 16 vCPUs (AMD EPYC, Intel Xeon).", "HSE06 single point, 4 runs (165 atoms): 471 to 678 s each on 16 vCPUs (AMD EPYC)."]}